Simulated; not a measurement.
{"formula": "Cu2BeGeTe4", "space_group": "I-4", "property": "surface energy and band edges", "of": {"face": "(1 0 3)", "terminations": ["Te, with Cu at 0.29 Å, Te at 0.62 Å and Ge at 1.10 Å beneath it as cut", "Cu, with Te at 0.47 Å beneath it as cut"]}, "method": {"name": "r²SCAN+rVV10 on a slab, with HSE06 for the band edges that are marked so", "program": "dft", "known_error": "In our tests on ten faces, ionisation energies were on average 0.4 eV off in HSE06 and 0.8 in r²SCAN, and up to 1.1 and 1.7 too low (MgO), and seven faces' affinities 0.3 and 0.4 eV off on average, and up to 0.9 and 1.2; the surface energy is untested."}, "notes": ["The band edges given are the crystal's own.", "The surface stress is rough: in our test on one face of a metal, it went from 0.8 to 1.9 N/m with the mesh and the thickness.", "The cut breaks 4.8 Cu–Te (2.55 Å), 3.2 Ge–Te (2.63 Å) and 1.6 Be–Te (2.44 Å) bonds per nm², for the two new faces together.", "The slab's two sides differ, so its energy and stress are their means, and any pair of numbers is in the order of the terminations.", "The slab is bare and stoichiometric. A learned potential (PET-OMat) chose its cut and starting positions, from which r²SCAN+rVV10 relaxed it, with its middle held. A reconstruction may have been missed.", "The remaining notes are on the crystal's structure and ground state.", "r²SCAN+rVV10 puts Cu's and Ag's filled d levels too high, so such a compound's gap is typically 0.6 to 1.1 eV too narrow, and can close.", "With spin–orbit coupling a gap in r²SCAN+rVV10 is usually too narrow, so it needn't be nearer the real one than the gap without."], "caution": "Some of these results are doubtful; see the notes after them.", "values": {"mean_surface_energy_J_per_m2": 0.72, "ionisation_energy_eV": [5.16, 5.28], "electron_affinity_eV": [4.98, 5.1], "ionisation_energy_hse06_eV": [5.32, 5.61], "electron_affinity_hse06_eV": [4.63, 4.93], "work_function_eV": [5.24, 5.37], "mean_tensile_surface_stress_averaged_over_directions_N_per_m": 1.1, "outer_atoms_move_out_from_slab_middle_A": [{"Te": -0.17}, {"Cu": -1.91}]}, "structure": {"cell": {"a": 5.898, "c": 11.605}, "sites": [["Cu", "2a", 0, 0, 0], ["Cu", "2c", 0, 0.5, 0.25], ["Be", "2b", 0, 0, 0.5], ["Ge", "2d", 0, 0.5, 0.75], ["Te", "8g", 0.2371, 0.2484, 0.3821]], "relaxed_in": "r²SCAN+rVV10", "starting_structure": "a calculated one, made by putting other elements into a structure from the Materials Project or the Crystallography Open Database and relaxing it with the learned potential PET-OMat", "slab": {"atoms": 48, "thickness_A": 19.4, "surface_cell": {"a": 5.9, "b": 10.98, "gamma": 105.6}}}, "ground_state": {"method": "r²SCAN+rVV10", "program": "dft", "energy_above_hull_meV_per_atom": 10, "magnetic_order": "none"}, "notes_on_the_results": {"notes": ["Relaxing forms new Cu–Cu bonds of 2.47 Å.", "It moves Cu atoms by up to 2.1 Å, so the values are of a face that has rearranged, and may no longer end as it was cut.", "The slab has no gap, because its faces have states of their own or charge passes between them. Moments or a larger reconstruction could open a gap and lower the energy.", "HSE06 was run on a mesh that is coarse for a slab with no gap, so its band edges are less sure.", "The values leave out spin–orbit coupling, which takes the crystal's gap from 0.18 to 0.00 eV, and can move both band edges. If it inverts the bands, the real face may have states that cross the gap.", "Another cut of this face, which the learned potential puts about as low or lower, wasn't calculated to the end or failed a check."]}, "run_times": {"this_property": ["The learned potential PET-OMat, first guess at the structure, which DFT may not use (8 atoms): 9 s on 4 vCPUs (AMD EPYC).", "The learned potential PET-OMat, screening and relaxations of candidate slabs, 5 runs (at most 128 atoms): from 25 s (1 face) to 5.2 min (14 faces) on 16 vCPUs, summing to 9.0 min.", "r²SCAN+rVV10 single point, 39 runs: from 20 s (16 atoms, 90 k-points) to 6.0 min (64 atoms, 50 k-points, cell with vacuum) on 16 vCPUs (AMD EPYC), summing to 78 min.", "r²SCAN+rVV10 single point, 5 runs (8 atoms): from 18 s (144 k-points) to 29 s (160 k-points) on 4 vCPUs (AMD EPYC), summing to 1.9 min.", "r²SCAN+rVV10 relaxation in a fixed cell, 11 runs (cell with vacuum): from 58 s (24 atoms, 16 k-points, 6 steps) to 5.0 min (64 atoms, 28 k-points, 5 steps) on 16 vCPUs (AMD EPYC), summing to 28 min.", "HSE06 single point with band energies (8 atoms, 75 k-points, bands at 2 k-points): 24 s on 16 vCPUs (AMD EPYC).", "HSE06 single point, 3 runs: from 30 s (8 atoms, 75 k-points) to 35 min (32 atoms, 8 k-points, cell with vacuum) on 16 vCPUs (AMD EPYC), summing to 46 min.", "HSE06 single point, 2 runs (48 atoms, cell with vacuum): 37 min (6 k-points) and 59 min (8 k-points) on 32 vCPUs (AMD EPYC).", "r²SCAN+rVV10 single point with band energies, 2 runs (8 atoms, bands at 1 k-point): 9 s (75 k-points) and 12 s (5×5×5 k-mesh) on 4 vCPUs (AMD EPYC).", "r²SCAN+rVV10 single point with band energies (64 atoms, 15 k-points, bands at 22 k-points, cell with vacuum): 4.1 min on 16 vCPUs (AMD EPYC).", "Together these used 95 vCPU-hours.", "These runs were for 9 cuts of its faces together."]}}